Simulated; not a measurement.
{"formula": "Cr5Si3", "space_group": "I4/mcm", "property": "an error bar on a formation energy", "method": {"name": "BEEF-vdW's ensemble, starting from the crystal as relaxed in r²SCAN", "program": "VASP 6.6.1", "settings": {"compare": "elements"}, "run_in": "BEEF-vdW", "as_run": ["Energies in BEEF-vdW, by VASP. Each spread is one standard deviation over its ensemble of functionals, with the structures and densities held.", "The crystal was relaxed again in BEEF-vdW, from its ground state's magnetic order, and its volume fell by 3.2%."], "by_quantity": ["formation energy: BEEF-vdW, with its ensemble's spread"], "in_general": "The crystal, its elements and competing phases are relaxed in BEEF-vdW, which has an ensemble of variants (Wellendorff et al., 2012). All variants are GGAs with the same dispersion, so their spread misses shared errors. Of our 124 nonmagnetic compounds, 65% had a measured enthalpy within one spread. BEEF-vdW's formation enthalpies averaged 0.18 eV per atom too shallow for insulators, 0.12 for carbides, nitrides and borides, and about right for intermetallics. VASP gives the energies, their parts, forces and stresses, and ASE makes the ensemble's members from the parts. Our own scripts step the structures to their minima, take differences between phases, and work out the members' spread and shares."}, "notes": ["Energies in BEEF-vdW, by VASP. Each spread is one standard deviation over its ensemble of functionals, with the structures and densities held.", "It wasn't set against any competing phase.", "All the ensemble's functionals are GGAs, so its spread leaves out what a U or exact exchange would do to d or f electrons with moments. Our 124 test compounds had no moments."], "structure": {"cell": {"a": 9.172, "c": 4.637}, "sites": [["Cr", "4b", 0, 0.5, 0.25], ["Cr", "16k", 0.078, 0.2262, 0], ["Si", "4a", 0, 0, 0.25], ["Si", "8h", 0.1647, 0.6647, 0]], "relaxed_in": "r²SCAN", "starting_structure": "a measured one from the Crystallography Open Database"}, "values": {"formation_energy_in_BEEF-vdW_in_eV_per_atom": -0.284, "spread_of_the_formation_energy_over_BEEF-vdW's_ensemble_in_eV_per_atom": 0.181}, "notes_on_the_results": {"notes": ["The crystal was relaxed again in BEEF-vdW, from its ground state's magnetic order, and its volume fell by 3.2%.", "Formation energy: −0.284 eV per atom, with a spread of 0.181, from antiferromagnetic bcc Cr (space group Im-3m) and Si (space group Fd-3m)."], "on_the_method": {"uncertainty_of_the_calculation": {"formation energy": "0.18 eV per atom"}}}, "run_times": {"this_calculation": ["VASP, BEEF-vdW single point (16 atoms, 24 k-points, spin-polarised, light settings): 78 s on 32 vCPUs (Intel Xeon).", "The learned potential PET-OMat, finite-difference Hessian to precondition DFT's relaxation, 3 runs (16 atoms): 13 to 19 s each on 4 vCPUs (AMD EPYC), summing to 47 s.", "VASP, BEEF-vdW relaxation, 3 runs (16 atoms, spin-polarised): from 33 min (144 k-points, 6 steps) to 59 min (288 k-points, 5 steps) on 32 vCPUs, summing to 2.2 h.", "VASP, BEEF-vdW single point with its error ensemble (16 atoms, 288 k-points, spin-polarised): 11 min on 32 vCPUs (AMD EPYC).", "VASP, BEEF-vdW single point with its error ensemble, 2 runs (2 atoms): 25 s (8×8×8 k-mesh) and 37 s (4,394 k-points, spin-polarised) on 16 vCPUs (AMD EPYC).", "Together these used 77 vCPU-hours."]}}